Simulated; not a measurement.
{"formula": "Hf3NiIr2ZnGa2", "space_group": "Amm2", "property": "orbital make-up of the electronic states", "method": {"name": "r²SCAN, with Löwdin's projections of the states", "program": "our DFT code", "known_error": "In our tests on 61 crystals, our DFT code and VASP agreed within 0.05 eV on a centre and 1 point on a share nine times in ten, but another choice of orbitals often changes a share by 10 to 60% of itself, and typically moves a centre by 0.1 eV, or by 0.3 for an early metal's d and 0.7 for a metal's p."}, "notes": ["Our DFT code projects the states on free atoms' orbitals, made orthogonal by Löwdin's method, and our own script averages over energy, so counts and shares are approximate.", "A shell's centre is the mean energy of the middle 80% of its filled states, over all its element's atoms, and its marks are the means around their 10% and 90% points. Its count includes its share of the bonds, so a formally empty shell has one too.", "In our tests against measurement (in arXiv:1505.05245 and arXiv:2007.11150), r²SCAN put the d states of Zn and Cd 1.6 to 3.2 eV too high.", "Energies are from the Fermi level, and states are counted down to −12 eV, or −17 for Hf 5d, Zn 3d, Ga 4s and Ga 4p. A shell may have gaps between its marks, so its centre is a mean and needn't be a level. Weight in a distant band can pull a mark far out, and the centre too.", "Densities of states are of both spins, and are converged to about 5%, except beside narrow peaks and in dips. Those at the Fermi level are averaged over about 0.1 eV, so beside a steep edge they take in its tail.", "The rest of the states lies in shells that aren't named, such as most elements' outer s, or in no orbital, as between the atoms. Most metals' empty p shells aren't projected on, so their neighbours' counts and shares take in part of that weight.", "These states are calculated without spin–orbit coupling, which would split Hf 5d and Ir 5d."], "structure": {"cell": {"a": 3.225, "b": 12.5, "c": 7.233}, "sites": [["Hf", "2a", 0, 0, 0], ["Hf", "4d", 0, 0.1936, 0.4062], ["Ni", "2a", 0, 0, 0.6083], ["Ir", "4e", 0.5, 0.1685, 0.1021], ["Zn", "2b", 0.5, 0, 0.3418], ["Ga", "4e", 0.5, 0.1291, 0.7331]], "relaxed_in": "r²SCAN", "starting_structure": "a calculated one from the Open Quantum Materials Database"}, "values": {"filled_shells": {"Hf 5d": {"electrons_per_atom": 3.1, "centre_eV": -2.85, "lower_mark_eV": -6.1, "upper_mark_eV": -0.4}, "Ni 3d": {"electrons_per_atom": 8.9, "centre_eV": -1.96, "lower_mark_eV": -3.1, "upper_mark_eV": -0.9}, "Ir 5d": {"electrons_per_atom": 8.0, "centre_eV": -3.31, "lower_mark_eV": -4.9, "upper_mark_eV": -1.8}, "Zn 3d": {"electrons_per_atom": 9.9, "centre_eV": -7.18, "lower_mark_eV": -7.3, "upper_mark_eV": -6.8}, "Ga 4s": {"electrons_per_atom": 1.1, "centre_eV": -6.99, "lower_mark_eV": -9.3, "upper_mark_eV": -2.5}, "Ga 4p": {"electrons_per_atom": 2.5, "centre_eV": -3.29, "lower_mark_eV": -6.9, "upper_mark_eV": -0.5}}, "states_at_the_fermi_level_per_eV_per_atom": 0.64, "mean_states_per_eV_per_atom_in_ranges_from_the_fermi_level": {"−1.5 to 0 eV": 0.6, "−0.3 to 0 eV": 0.55, "0 to 0.3 eV": 0.41, "0 to 1.5 eV": 0.38}, "shares_at_the_fermi_level_percent": {"Hf 5d": 41, "Ga 4p": 19, "Ir 5d": 14, "Ni 3d": 10, "Ga 4s": 1, "the rest": 14}, "states_at_the_fermi_level_per_eV_per_atom_of_its_element": {"Hf 5d": 0.79, "Ni 3d": 0.57, "Ir 5d": 0.42, "Zn 3d": 0.014, "Ga 4s": 0.025, "Ga 4p": 0.54}}, "ground_state": {"method": "r²SCAN", "program": "our DFT code", "energy_above_hull_meV_per_atom": 31, "magnetic_order": "none"}, "notes_on_the_results": {"notes": ["Within 1.5 eV of the Fermi level the density of states, per eV and atom and averaged over about 0.1 eV, is highest (0.81) at +1.45 eV. Within 1.5 eV of the Fermi level it is lowest (0.23) at +0.65 eV."]}, "run_times": {"this_property": ["Our DFT code, r²SCAN single point with density of states (9 atoms, 396 k-points, 2,420-point k-mesh for the density of states): 74 s on 16 vCPUs (AMD EPYC)."]}}